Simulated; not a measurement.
{"material": "amorphous Ca₀.₆Si₀.₄O₁.₄ on GaN", "family": "amorphous insulators on GaN and silicon carbide", "design": {"channel": "GaN", "host": "Ca", "guest": "Si", "share": 0.4, "nitrogen": 0}, "what": "one periodic stack of amorphous Ca₀.₆Si₀.₄O₁.₄ and GaN(0001), with two interfaces", "formula": "Ca30Ga120H18N120O79Si20", "method": "Quenched from the melt with the learned potential PET-MAD, and partly relaxed in r²SCAN with the channel's inner planes held. The barriers use this stack's line-up, HSE06 edges for the channel, and dielectric-dependent PBE0 edges for the vibrating glass. The channel is two mirrored halves, whose backs are capped with hydrogen and face each other across a gap.", "check_against_measurements": {"summary": "Barriers for holes were compared with 18 photoemission values from three groups, mostly of simple oxides on GaN. A change of insulator within one group's values was 0.63 eV off, against 1.03 eV for predicting no change, but among the metal oxides alone it was hardly better than predicting no change. Barriers for electrons failed the same check (1.6 eV off, no better than no change), and oxynitrides, the interface's own dipole and the other properties are unchecked.", "properties": {"barrier for holes": {"bar": "missed, with an error in a change of 0.63 eV, where 0.5 was allowed and predicting no change gives 1.03", "least_change_taken_as_resolved": "0.65 eV"}}, "failed": {"barrier for electrons": "an error in a change of 1.63 eV, against a bar of 0.50 and 1.60 for predicting no change"}}, "known_limit": "Against 12 measured cases on GaN and SiC, ten of this method's conduction edges were within about 0.8 eV, as often high as low. MgO's was about 3 eV too low, and that of an oxide of Al and Ti 1.5 eV too high. So a change in the barrier for electrons between insulators was no better than predicting none.", "caveats": ["By our own rule, a cell is partly crystallised if its cations' strongest Bragg peak is over half a perfect crystal's. Glassy ones have 0.15 to 0.4 of it, and some lie between.", "The hybrid's gaps of these glasses can miss those of real films by about 2 eV either way. Silica's is 9.9 eV against a measured 8.9 (Afanas'ev and Stesmans, 2000), and MgO's barriers on GaN are 2.3 eV for holes and 0.1 for electrons, against a measured 1.2 and 2.8 (Supardan and colleagues, 2019)."], "quench_ps": 13.8, "partly_crystallised": false, "strongest_bragg_peak_of_the_cations": 0.17, "barriers_ev": {"electrons": 2.808, "holes": 0.813}, "r2scan_gap_at_one_k_point_ev": 2.007, "largest_force_left_ev_angstrom": 0.108, "structure_from_learned_potential": {"lattice_angstrom": [[9.567, 5.524, 0.0], [-9.567, 5.524, 0.0], [0.0, 0.0, 50.35]], "sites_fractional": [["Ga", 0.9996, 0.5019, 0.5498], ["Ga", 0.1664, 0.8391, 0.5555], ["Ga", 0.9995, 0.0005, 0.5602], ["Ga", 0.1706, 0.3343, 0.5578], ["Ga", 0.3345, 0.6728, 0.5552], ["Ga", 0.3324, 0.1689, 0.5581], ["Ga", 0.4995, 0.4991, 0.5571], ["Ga", 0.6679, 0.837, 0.5579], ["Ga", 0.5012, 0.0031, 0.5551], ["Ga", 0.6692, 0.3367, 0.5591], ["Ga", 0.8327, 0.67, 0.557], ["Ga", 0.8319, 0.1641, 0.5603], ["N", 0.1657, 0.6697, 0.5433], ["N", 0.3336, 0.0051, 0.5437], ["N", 0.1648, 0.167, 0.5447], ["N", 0.3333, 0.504, 0.5445], ["N", 0.501, 0.8363, 0.5432], ["N", 0.5035, 0.3344, 0.5449], ["N", 0.6651, 0.6663, 0.5447], ["N", 0.8354, 0.0034, 0.545], ["N", 0.6699, 0.1716, 0.5455], ["N", 0.8324, 0.5012, 0.544], ["N", 0.9987, 0.8339, 0.5443], ["N", 0.0016, 0.3342, 0.5458], ["Ga", 0.1682, 0.6687, 0.5043], ["Ga", 0.3337, 0.0017, 0.5053], ["Ga", 0.1659, 0.1655, 0.5063], ["Ga", 0.3334, 0.5001, 0.5057], ["Ga", 0.5013, 0.8341, 0.5051], ["Ga", 0.5004, 0.333, 0.5061], ["Ga", 0.666, 0.6669, 0.506], ["Ga", 0.8341, 0.0003, 0.5066], ["Ga", 0.668, 0.168, 0.5063], ["Ga", 0.8308, 0.4999, 0.5049], ["Ga", 0.9994, 0.8341, 0.5058], ["Ga", 0.0, 0.3305, 0.5056], ["N", 0.0, 0.5, 0.493], ["N", 0.1667, 0.8333, 0.493], ["N", 0.0, 0.0, 0.493], ["N", 0.1667, 0.3333, 0.493], ["N", 0.3333, 0.6667, 0.493], ["N", 0.3333, 0.1667, 0.493], ["N", 0.5, 0.5, 0.493], ["N", 0.6667, 0.8333, 0.493], ["N", 0.5, 0.0, 0.493], ["N", 0.6667, 0.3333, 0.493], ["N", 0.8333, 0.6667, 0.493], ["N", 0.8333, 0.1667, 0.493], ["Ga", 0.0, 0.5, 0.4541], ["Ga", 0.1667, 0.8333, 0.4541], ["Ga", 0.0, 0.0, 0.4541], ["Ga", 0.1667, 0.3333, 0.4541], ["Ga", 0.3333, 0.6667, 0.4541], ["Ga", 0.3333, 0.1667, 0.4541], ["Ga", 0.5, 0.5, 0.4541], ["Ga", 0.6667, 0.8333, 0.4541], ["Ga", 0.5, 0.0, 0.4541], ["Ga", 0.6667, 0.3333, 0.4541], ["Ga", 0.8333, 0.6667, 0.4541], ["Ga", 0.8333, 0.1667, 0.4541], ["N", 0.1667, 0.6667, 0.4414], ["N", 0.3333, 1.0, 0.4414], ["N", 0.1667, 0.1667, 0.4414], ["N", 0.3333, 0.5, 0.4414], ["N", 0.5, 0.8333, 0.4414], ["N", 0.5, 0.3333, 0.4414], ["N", 0.6667, 0.6667, 0.4414], ["N", 0.8333, 1.0, 0.4414], ["N", 0.6667, 0.1667, 0.4414], ["N", 0.8333, 0.5, 0.4414], ["N", 0.0, 0.8333, 0.4414], ["N", 1.0, 0.3333, 0.4414], ["Ga", 0.1667, 0.6667, 0.4025], ["Ga", 0.3333, 1.0, 0.4025], ["Ga", 0.1667, 0.1667, 0.4025], ["Ga", 0.3333, 0.5, 0.4025], ["Ga", 0.5, 0.8333, 0.4025], ["Ga", 0.5, 0.3333, 0.4025], ["Ga", 0.6667, 0.6667, 0.4025], ["Ga", 0.8333, 1.0, 0.4025], ["Ga", 0.6667, 0.1667, 0.4025], ["Ga", 0.8333, 0.5, 0.4025], ["Ga", 0.0, 0.8333, 0.4025], ["Ga", 1.0, 0.3333, 0.4025], ["N", 0.0, 0.5, 0.3898], ["N", 0.1667, 0.8333, 0.3898], ["N", 0.0, 0.0, 0.3898], ["N", 0.1667, 0.3333, 0.3898], ["N", 0.3333, 0.6667, 0.3898], ["N", 0.3333, 0.1667, 0.3898], ["N", 0.5, 0.5, 0.3898], ["N", 0.6667, 0.8333, 0.3898], ["N", 0.5, 0.0, 0.3898], ["N", 0.6667, 0.3333, 0.3898], ["N", 0.8333, 0.6667, 0.3898], ["N", 0.8333, 0.1667, 0.3898], ["Ga", 0.0, 0.5, 0.3509], ["Ga", 0.1667, 0.8333, 0.3509], ["Ga", 0.0, 0.0, 0.3509], ["Ga", 0.1667, 0.3333, 0.3509], ["Ga", 0.3333, 0.6667, 0.3509], ["Ga", 0.3333, 0.1667, 0.3509], ["Ga", 0.5, 0.5, 0.3509], ["Ga", 0.6667, 0.8333, 0.3509], ["Ga", 0.5, 0.0, 0.3509], ["Ga", 0.6667, 0.3333, 0.3509], ["Ga", 0.8333, 0.6667, 0.3509], ["Ga", 0.8333, 0.1667, 0.3509], ["N", 0.1667, 0.6667, 0.3382], ["N", 0.3333, 1.0, 0.3382], ["N", 0.1667, 0.1667, 0.3382], ["N", 0.3333, 0.5, 0.3382], ["N", 0.5, 0.8333, 0.3382], ["N", 0.5, 0.3333, 0.3382], ["N", 0.6667, 0.6667, 0.3382], ["N", 0.8333, 1.0, 0.3382], ["N", 0.6667, 0.1667, 0.3382], ["N", 0.8333, 0.5, 0.3382], ["N", 0.0, 0.8333, 0.3382], ["N", 1.0, 0.3333, 0.3382], ["H", 0.3333, 1.0, 0.318], ["H", 0.1667, 0.1667, 0.318], ["H", 0.3333, 0.5, 0.318], ["H", 0.5, 0.8333, 0.318], ["H", 0.6667, 0.6667, 0.318], ["H", 0.6667, 0.1667, 0.318], ["H", 0.8333, 0.5, 0.318], ["H", 0.0, 0.8333, 0.318], ["H", 1.0, 0.3333, 0.318], ["Ga", 0.997, 0.5002, 0.0065], ["Ga", 0.1646, 0.8352, 0.0002], ["Ga", 0.9997, 0.9953, 0.998], ["Ga", 0.1677, 0.3343, 0.0012], ["Ga", 0.3361, 0.6658, 0.0022], ["Ga", 0.3324, 0.1675, 0.0016], ["Ga", 0.4999, 0.4989, 1.0], ["Ga", 0.6716, 0.8404, 0.9979], ["Ga", 0.497, 0.997, 0.0026], ["Ga", 0.6628, 0.3263, 0.9965], ["Ga", 0.8392, 0.6589, 0.9968], ["Ga", 0.8369, 0.1721, 0.9972], ["N", 0.1673, 0.6682, 0.0124], ["N", 0.3303, 0.9991, 0.0143], ["N", 0.1648, 0.1663, 0.0126], ["N", 0.3351, 0.4991, 0.0141], ["N", 0.502, 0.8319, 0.0132], ["N", 0.5025, 0.3341, 0.0122], ["N", 0.6715, 0.6684, 0.0094], ["N", 0.837, 0.0054, 0.0117], ["N", 0.6671, 0.1649, 0.0119], ["N", 0.8256, 0.4901, 0.0134], ["N", 0.9969, 0.8281, 0.0126], ["N", 0.0019, 0.335, 0.0133], ["Ga", 0.168, 0.6686, 0.0523], ["Ga", 0.3328, 1.0, 0.0523], ["Ga", 0.1658, 0.1656, 0.0514], ["Ga", 0.3338, 0.4993, 0.0523], ["Ga", 0.5017, 0.8337, 0.0519], ["Ga", 0.5011, 0.3336, 0.0512], ["Ga", 0.6682, 0.6678, 0.0501], ["Ga", 0.8342, 0.0011, 0.0505], ["Ga", 0.668, 0.1678, 0.0508], ["Ga", 0.83, 0.4988, 0.052], ["Ga", 0.9991, 0.8328, 0.0511], ["Ga", 0.9996, 0.3314, 0.0523], ["N", 0.0, 0.5, 0.0643], ["N", 0.1667, 0.8333, 0.0643], ["N", 0.0, 0.0, 0.0643], ["N", 0.1667, 0.3333, 0.0643], ["N", 0.3333, 0.6667, 0.0643], ["N", 0.3333, 0.1667, 0.0643], ["N", 0.5, 0.5, 0.0643], ["N", 0.6667, 0.8333, 0.0643], ["N", 0.5, 0.0, 0.0643], ["N", 0.6667, 0.3333, 0.0643], ["N", 0.8333, 0.6667, 0.0643], ["N", 0.8333, 0.1667, 0.0643], ["Ga", 0.0, 0.5, 0.1032], ["Ga", 0.1667, 0.8333, 0.1032], ["Ga", 0.0, 0.0, 0.1032], ["Ga", 0.1667, 0.3333, 0.1032], ["Ga", 0.3333, 0.6667, 0.1032], ["Ga", 0.3333, 0.1667, 0.1032], ["Ga", 0.5, 0.5, 0.1032], ["Ga", 0.6667, 0.8333, 0.1032], ["Ga", 0.5, 0.0, 0.1032], ["Ga", 0.6667, 0.3333, 0.1032], ["Ga", 0.8333, 0.6667, 0.1032], ["Ga", 0.8333, 0.1667, 0.1032], ["N", 0.1667, 0.6667, 0.1159], ["N", 0.3333, 1.0, 0.1159], ["N", 0.1667, 0.1667, 0.1159], ["N", 0.3333, 0.5, 0.1159], ["N", 0.5, 0.8333, 0.1159], ["N", 0.5, 0.3333, 0.1159], ["N", 0.6667, 0.6667, 0.1159], ["N", 0.8333, 1.0, 0.1159], ["N", 0.6667, 0.1667, 0.1159], ["N", 0.8333, 0.5, 0.1159], ["N", 0.0, 0.8333, 0.1159], ["N", 1.0, 0.3333, 0.1159], ["Ga", 0.1667, 0.6667, 0.1547], ["Ga", 0.3333, 1.0, 0.1547], ["Ga", 0.1667, 0.1667, 0.1547], ["Ga", 0.3333, 0.5, 0.1547], ["Ga", 0.5, 0.8333, 0.1547], ["Ga", 0.5, 0.3333, 0.1547], ["Ga", 0.6667, 0.6667, 0.1547], ["Ga", 0.8333, 1.0, 0.1547], ["Ga", 0.6667, 0.1667, 0.1547], ["Ga", 0.8333, 0.5, 0.1547], ["Ga", 0.0, 0.8333, 0.1547], ["Ga", 1.0, 0.3333, 0.1547], ["N", 0.0, 0.5, 0.1675], ["N", 0.1667, 0.8333, 0.1675], ["N", 0.0, 0.0, 0.1675], ["N", 0.1667, 0.3333, 0.1675], ["N", 0.3333, 0.6667, 0.1675], ["N", 0.3333, 0.1667, 0.1675], ["N", 0.5, 0.5, 0.1675], ["N", 0.6667, 0.8333, 0.1675], ["N", 0.5, 0.0, 0.1675], ["N", 0.6667, 0.3333, 0.1675], ["N", 0.8333, 0.6667, 0.1675], ["N", 0.8333, 0.1667, 0.1675], ["Ga", 0.0, 0.5, 0.2063], ["Ga", 0.1667, 0.8333, 0.2063], ["Ga", 0.0, 0.0, 0.2063], ["Ga", 0.1667, 0.3333, 0.2063], ["Ga", 0.3333, 0.6667, 0.2063], ["Ga", 0.3333, 0.1667, 0.2063], ["Ga", 0.5, 0.5, 0.2063], ["Ga", 0.6667, 0.8333, 0.2063], ["Ga", 0.5, 0.0, 0.2063], ["Ga", 0.6667, 0.3333, 0.2063], ["Ga", 0.8333, 0.6667, 0.2063], ["Ga", 0.8333, 0.1667, 0.2063], ["N", 0.1667, 0.6667, 0.219], ["N", 0.3333, 1.0, 0.219], ["N", 0.1667, 0.1667, 0.219], ["N", 0.3333, 0.5, 0.219], ["N", 0.5, 0.8333, 0.219], ["N", 0.5, 0.3333, 0.219], ["N", 0.6667, 0.6667, 0.219], ["N", 0.8333, 1.0, 0.219], ["N", 0.6667, 0.1667, 0.219], ["N", 0.8333, 0.5, 0.219], ["N", 0.0, 0.8333, 0.219], ["N", 1.0, 0.3333, 0.219], ["H", 0.3333, 1.0, 0.2393], ["H", 0.1667, 0.1667, 0.2393], ["H", 0.3333, 0.5, 0.2393], ["H", 0.5, 0.8333, 0.2393], ["H", 0.6667, 0.6667, 0.2393], ["H", 0.6667, 0.1667, 0.2393], ["H", 0.8333, 0.5, 0.2393], ["H", 0.0, 0.8333, 0.2393], ["H", 1.0, 0.3333, 0.2393], ["O", 0.1923, 0.3427, 0.5949], ["Si", 0.2223, 0.4183, 0.8981], ["O", 0.3539, 0.8568, 0.6341], ["Ca", 0.1531, 0.1206, 0.6664], ["O", 0.0397, 0.6012, 0.8625], ["O", 0.8322, 0.6462, 0.593], ["O", 0.0042, 0.9938, 0.7014], ["O", 0.5338, 0.0215, 0.753], ["Si", 0.1259, 0.6244, 0.8895], ["O", 0.1721, 0.7673, 0.7189], ["O", 0.3597, 0.0126, 0.9234], ["O", 0.6507, 0.5719, 0.6835], ["Ca", 0.5805, 0.2893, 0.8305], ["O", 0.2913, 0.7442, 0.8859], ["Si", 0.51, 0.7735, 0.7963], ["Si", 0.6975, 0.6503, 0.6544], ["O", 0.9408, 0.5378, 0.6238], ["Si", 0.2824, 0.7603, 0.6983], ["O", 0.1905, 0.948, 0.6522], ["O", 0.6164, 0.4697, 0.9009], ["O", 0.8306, 0.9633, 0.9186], ["O", 0.5605, 0.6656, 0.6508], ["O", 0.478, 0.9883, 0.5915], ["O", 0.0984, 0.4605, 0.8953], ["O", 0.0718, 0.6543, 0.9174], ["Ca", 0.4779, 0.5086, 0.845], ["O", 0.2145, 0.6355, 0.6763], ["Ca", 0.5327, 0.8262, 0.869], ["O", 0.337, 0.6398, 0.9659], ["O", 0.9908, 0.163, 0.6484], ["O", 0.6331, 0.3614, 0.7089], ["Ca", 0.2946, 0.772, 0.7542], ["O", 0.6562, 0.3154, 0.96], ["O", 0.3401, 0.1504, 0.9648], ["O", 0.723, 0.0631, 0.8625], ["O", 0.7389, 0.238, 0.9047], ["O", 0.1959, 0.845, 0.5919], ["Ca", 0.7424, 0.7374, 0.8142], ["Ca", 0.8137, 0.5396, 0.8672], ["O", 0.8245, 0.9262, 0.8376], ["Ca", 0.3113, 0.166, 0.7886], ["O", 0.6879, 0.5338, 0.8326], ["O", 0.8392, 0.1558, 0.8124], ["Ca", 0.9792, 0.5259, 0.6692], ["Si", 0.6755, 0.6368, 0.9015], ["Si", 0.6815, 0.8549, 0.9318], ["O", 0.7026, 0.3626, 0.5961], ["Si", 0.3345, 0.0089, 0.9546], ["O", 0.4641, 0.4734, 0.5935], ["Ca", 0.9797, 0.7993, 0.7178], ["Si", 0.9813, 0.1116, 0.7161], ["O", 0.3679, 0.9195, 0.685], ["Ca", 0.6474, 0.1436, 0.623], ["O", 0.3255, 0.7044, 0.5917], ["Ca", 0.7584, 0.0537, 0.7721], ["O", 0.671, 0.8902, 0.9629], ["O", 0.2863, 0.4447, 0.8688], ["Si", 0.3449, 0.9692, 0.6554], ["Ca", 0.513, 0.3323, 0.6649], ["O", 0.3945, 0.7332, 0.7153], ["O", 0.007, 0.9825, 0.9627], ["Ca", 0.9135, 0.9288, 0.8792], ["O", 0.1689, 0.2613, 0.9071], ["Ca", 0.0242, 0.8237, 0.6201], ["Si", 0.8593, 0.1579, 0.6652], ["Ca", 0.654, 0.1, 0.94], ["O", 0.9939, 0.9723, 0.5951], ["Ca", 0.0074, 0.1539, 0.94], ["O", 0.3321, 0.3364, 0.6385], ["O", 0.3409, 0.2213, 0.6948], ["Si", 0.3236, 0.4959, 0.9541], ["Ca", 0.8246, 0.9637, 0.6212], ["O", 0.3887, 0.6674, 0.7765], ["Ca", 0.3369, 0.7735, 0.9314], ["O", 0.862, 0.2213, 0.9619], ["O", 0.6537, 0.8298, 0.5931], ["O", 0.8425, 0.786, 0.6478], ["O", 0.395, 0.4628, 0.7182], ["Si", 0.4675, 0.0218, 0.7819], ["Ca", 0.2048, 0.2025, 0.8613], ["O", 0.9924, 0.1793, 0.8547], ["O", 0.3264, 0.5228, 0.9221], ["Si", 0.7227, 0.5297, 0.7089], ["O", 0.5171, 0.7129, 0.8252], ["Ca", 0.4808, 0.6647, 0.6126], ["O", 0.8453, 0.7124, 0.8973], ["O", 0.8868, 0.6219, 0.9644], ["O", 0.3361, 0.2295, 0.7462], ["O", 0.6562, 0.8125, 0.7804], ["O", 0.4519, 0.4726, 0.9634], ["Si", 0.845, 0.0816, 0.8392], ["Ca", 0.0094, 0.3358, 0.6196], ["Si", 0.6911, 0.1887, 0.8742], ["O", 0.8363, 0.1728, 0.5961], ["O", 0.3315, 0.197, 0.5938], ["O", 0.2986, 0.9489, 0.7791], ["O", 0.5616, 0.8756, 0.9166], ["Ca", 0.8683, 0.4356, 0.9388], ["O", 0.6131, 0.6861, 0.8774], ["Ca", 0.4755, 0.151, 0.7224], ["O", 0.9194, 0.0728, 0.7454], ["Si", 0.329, 0.33, 0.6066], ["Si", 0.3375, 0.8508, 0.6024], ["O", 0.5267, 0.1261, 0.8675], ["Si", 0.7933, 0.5121, 0.612], ["Ca", 0.496, 0.3303, 0.9353], ["O", 0.4725, 0.125, 0.6503], ["O", 0.6928, 0.5156, 0.6366], ["O", 0.782, 0.3255, 0.8552], ["O", 0.7185, 0.0347, 0.652], ["Ca", 0.387, 0.5756, 0.6823], ["O", 0.5257, 0.1768, 0.7931], ["O", 0.6514, 0.694, 0.9301], ["Ca", 0.0096, 0.3879, 0.8491], ["O", 0.1951, 0.8622, 0.9633], ["O", 0.1402, 0.254, 0.7151], ["Ca", 0.5348, 0.6549, 0.7425], ["O", 0.5082, 0.9221, 0.8008], ["Si", 0.3042, 0.2937, 0.7199], ["Ca", 0.9879, 0.8005, 0.9363], ["O", 0.867, 0.3047, 0.6564], ["O", 0.1314, 0.9904, 0.8754], ["O", 0.4617, 0.9866, 0.9664], ["O", 0.8826, 0.5902, 0.699], ["O", 0.8827, 0.1511, 0.6971], ["O", 0.7293, 0.629, 0.7333], ["O", 0.1785, 0.3611, 0.9642], ["Ca", 0.3079, 0.9666, 0.8805], ["O", 0.368, 0.2784, 0.8285]]}, "structure_after_r2scan": {"lattice_angstrom": [[9.567, 5.524, 0.0], [-9.567, 5.524, 0.0], [0.0, 0.0, 50.35]], "sites_fractional": [["Ga", 0.9992, 0.5005, 0.5503], ["Ga", 0.166, 0.8372, 0.5558], ["Ga", 0.9983, 0.998, 0.5605], ["Ga", 0.1696, 0.3325, 0.5577], ["Ga", 0.3339, 0.6711, 0.5553], ["Ga", 0.3315, 0.1669, 0.558], ["Ga", 0.4989, 0.497, 0.5572], ["Ga", 0.6661, 0.8338, 0.5582], ["Ga", 0.5001, 0.001, 0.5555], ["Ga", 0.6682, 0.3346, 0.5591], ["Ga", 0.8319, 0.6675, 0.5573], ["Ga", 0.8302, 0.1614, 0.5604], ["N", 0.1653, 0.6684, 0.5434], ["N", 0.3329, 0.0032, 0.5439], ["N", 0.1639, 0.1651, 0.5448], ["N", 0.3329, 0.5024, 0.5445], ["N", 0.5003, 0.8351, 0.5432], ["N", 0.5025, 0.3325, 0.5449], ["N", 0.6646, 0.6641, 0.5448], ["N", 0.8338, 0.0005, 0.5452], ["N", 0.6685, 0.1695, 0.5456], ["N", 0.8317, 0.4992, 0.5441], ["N", 0.9982, 0.8318, 0.5446], ["N", 0.0004, 0.3322, 0.5459], ["Ga", 0.168, 0.6686, 0.5045], ["Ga", 0.3337, 0.0015, 0.5055], ["Ga", 0.1656, 0.1651, 0.5064], ["Ga", 0.3335, 0.5, 0.5058], ["Ga", 0.5014, 0.8341, 0.5053], ["Ga", 0.5003, 0.3328, 0.5062], ["Ga", 0.666, 0.6667, 0.5061], ["Ga", 0.8339, 0.9999, 0.5068], ["Ga", 0.6676, 0.1676, 0.5065], ["Ga", 0.8308, 0.4999, 0.5051], ["Ga", 0.9994, 0.834, 0.5061], ["Ga", 0.9999, 0.3304, 0.5058], ["N", 0.0, 0.5, 0.493], ["N", 0.1667, 0.8333, 0.493], ["N", 0.0, 0.0, 0.493], ["N", 0.1667, 0.3333, 0.493], ["N", 0.3333, 0.6667, 0.493], ["N", 0.3333, 0.1667, 0.493], ["N", 0.5, 0.5, 0.493], ["N", 0.6667, 0.8333, 0.493], ["N", 0.5, 0.0, 0.493], ["N", 0.6667, 0.3333, 0.493], ["N", 0.8333, 0.6667, 0.493], ["N", 0.8333, 0.1667, 0.493], ["Ga", 0.0, 0.5, 0.4541], ["Ga", 0.1667, 0.8333, 0.4541], ["Ga", 0.0, 0.0, 0.4541], ["Ga", 0.1667, 0.3333, 0.4541], ["Ga", 0.3333, 0.6667, 0.4541], ["Ga", 0.3333, 0.1667, 0.4541], ["Ga", 0.5, 0.5, 0.4541], ["Ga", 0.6667, 0.8333, 0.4541], ["Ga", 0.5, 0.0, 0.4541], ["Ga", 0.6667, 0.3333, 0.4541], ["Ga", 0.8333, 0.6667, 0.4541], ["Ga", 0.8333, 0.1667, 0.4541], ["N", 0.1667, 0.6667, 0.4414], ["N", 0.3333, 1.0, 0.4414], ["N", 0.1667, 0.1667, 0.4414], ["N", 0.3333, 0.5, 0.4414], ["N", 0.5, 0.8333, 0.4414], ["N", 0.5, 0.3333, 0.4414], ["N", 0.6667, 0.6667, 0.4414], ["N", 0.8333, 1.0, 0.4414], ["N", 0.6667, 0.1667, 0.4414], ["N", 0.8333, 0.5, 0.4414], ["N", 0.0, 0.8333, 0.4414], ["N", 1.0, 0.3333, 0.4414], ["Ga", 0.1667, 0.6667, 0.4025], ["Ga", 0.3333, 1.0, 0.4025], ["Ga", 0.1667, 0.1667, 0.4025], ["Ga", 0.3333, 0.5, 0.4025], ["Ga", 0.5, 0.8333, 0.4025], ["Ga", 0.5, 0.3333, 0.4025], ["Ga", 0.6667, 0.6667, 0.4025], ["Ga", 0.8333, 1.0, 0.4025], ["Ga", 0.6667, 0.1667, 0.4025], ["Ga", 0.8333, 0.5, 0.4025], ["Ga", 0.0, 0.8333, 0.4025], ["Ga", 1.0, 0.3333, 0.4025], ["N", 0.0, 0.5, 0.3898], ["N", 0.1667, 0.8333, 0.3898], ["N", 0.0, 0.0, 0.3898], ["N", 0.1667, 0.3333, 0.3898], ["N", 0.3333, 0.6667, 0.3898], ["N", 0.3333, 0.1667, 0.3898], ["N", 0.5, 0.5, 0.3898], ["N", 0.6667, 0.8333, 0.3898], ["N", 0.5, 0.0, 0.3898], ["N", 0.6667, 0.3333, 0.3898], ["N", 0.8333, 0.6667, 0.3898], ["N", 0.8333, 0.1667, 0.3898], ["Ga", 0.0, 0.5, 0.3509], ["Ga", 0.1667, 0.8333, 0.3509], ["Ga", 0.0, 0.0, 0.3509], ["Ga", 0.1667, 0.3333, 0.3509], ["Ga", 0.3333, 0.6667, 0.3509], ["Ga", 0.3333, 0.1667, 0.3509], ["Ga", 0.5, 0.5, 0.3509], ["Ga", 0.6667, 0.8333, 0.3509], ["Ga", 0.5, 0.0, 0.3509], ["Ga", 0.6667, 0.3333, 0.3509], ["Ga", 0.8333, 0.6667, 0.3509], ["Ga", 0.8333, 0.1667, 0.3509], ["N", 0.1667, 0.6667, 0.3382], ["N", 0.3333, 1.0, 0.3382], ["N", 0.1667, 0.1667, 0.3382], ["N", 0.3333, 0.5, 0.3382], ["N", 0.5, 0.8333, 0.3382], ["N", 0.5, 0.3333, 0.3382], ["N", 0.6667, 0.6667, 0.3382], ["N", 0.8333, 1.0, 0.3382], ["N", 0.6667, 0.1667, 0.3382], ["N", 0.8333, 0.5, 0.3382], ["N", 0.0, 0.8333, 0.3382], ["N", 1.0, 0.3333, 0.3382], ["H", 0.3333, 1.0, 0.318], ["H", 0.1667, 0.1667, 0.318], ["H", 0.3333, 0.5, 0.318], ["H", 0.5, 0.8333, 0.318], ["H", 0.6667, 0.6667, 0.318], ["H", 0.6667, 0.1667, 0.318], ["H", 0.8333, 0.5, 0.318], ["H", 0.0, 0.8333, 0.318], ["H", 1.0, 0.3333, 0.318], ["Ga", 0.9971, 0.4991, 0.0055], ["Ga", 0.166, 0.8361, 0.0001], ["Ga", 0.0004, 0.996, 0.9985], ["Ga", 0.1689, 0.3349, 0.0017], ["Ga", 0.3364, 0.6646, 0.0009], ["Ga", 0.3336, 0.1689, 0.0016], ["Ga", 0.5018, 0.4996, 0.0001], ["Ga", 0.6719, 0.8411, 0.9987], ["Ga", 0.4977, 0.9977, 0.0018], ["Ga", 0.6646, 0.3272, 0.9967], ["Ga", 0.8398, 0.6611, 0.997], ["Ga", 0.8369, 0.1709, 0.9983], ["N", 0.1683, 0.6678, 0.0117], ["N", 0.3318, 0.0004, 0.014], ["N", 0.1662, 0.1669, 0.0128], ["N", 0.3367, 0.5005, 0.014], ["N", 0.5001, 0.8315, 0.0128], ["N", 0.5035, 0.3347, 0.0124], ["N", 0.6721, 0.6694, 0.0099], ["N", 0.8378, 0.0047, 0.0124], ["N", 0.6666, 0.1646, 0.0122], ["N", 0.8275, 0.4917, 0.0132], ["N", 0.9991, 0.8294, 0.0128], ["N", 0.0036, 0.3358, 0.0136], ["Ga", 0.168, 0.6684, 0.0518], ["Ga", 0.3331, 0.0002, 0.0521], ["Ga", 0.1659, 0.1657, 0.0514], ["Ga", 0.3341, 0.4999, 0.0521], ["Ga", 0.5009, 0.8335, 0.0516], ["Ga", 0.5012, 0.3336, 0.0511], ["Ga", 0.6682, 0.6678, 0.0502], ["Ga", 0.8344, 0.0011, 0.0508], ["Ga", 0.6674, 0.1674, 0.0509], ["Ga", 0.8303, 0.4988, 0.0518], ["Ga", 0.9993, 0.8329, 0.0511], ["Ga", 0.9999, 0.3319, 0.0523], ["N", 0.0, 0.5, 0.0643], ["N", 0.1667, 0.8333, 0.0643], ["N", 0.0, 0.0, 0.0643], ["N", 0.1667, 0.3333, 0.0643], ["N", 0.3333, 0.6667, 0.0643], ["N", 0.3333, 0.1667, 0.0643], ["N", 0.5, 0.5, 0.0643], ["N", 0.6667, 0.8333, 0.0643], ["N", 0.5, 0.0, 0.0643], ["N", 0.6667, 0.3333, 0.0643], ["N", 0.8333, 0.6667, 0.0643], ["N", 0.8333, 0.1667, 0.0643], ["Ga", 0.0, 0.5, 0.1032], ["Ga", 0.1667, 0.8333, 0.1032], ["Ga", 0.0, 0.0, 0.1032], ["Ga", 0.1667, 0.3333, 0.1032], ["Ga", 0.3333, 0.6667, 0.1032], ["Ga", 0.3333, 0.1667, 0.1032], ["Ga", 0.5, 0.5, 0.1032], ["Ga", 0.6667, 0.8333, 0.1032], ["Ga", 0.5, 0.0, 0.1032], ["Ga", 0.6667, 0.3333, 0.1032], ["Ga", 0.8333, 0.6667, 0.1032], ["Ga", 0.8333, 0.1667, 0.1032], ["N", 0.1667, 0.6667, 0.1159], ["N", 0.3333, 1.0, 0.1159], ["N", 0.1667, 0.1667, 0.1159], ["N", 0.3333, 0.5, 0.1159], ["N", 0.5, 0.8333, 0.1159], ["N", 0.5, 0.3333, 0.1159], ["N", 0.6667, 0.6667, 0.1159], ["N", 0.8333, 1.0, 0.1159], ["N", 0.6667, 0.1667, 0.1159], ["N", 0.8333, 0.5, 0.1159], ["N", 0.0, 0.8333, 0.1159], ["N", 1.0, 0.3333, 0.1159], ["Ga", 0.1667, 0.6667, 0.1547], ["Ga", 0.3333, 1.0, 0.1547], ["Ga", 0.1667, 0.1667, 0.1547], ["Ga", 0.3333, 0.5, 0.1547], ["Ga", 0.5, 0.8333, 0.1547], ["Ga", 0.5, 0.3333, 0.1547], ["Ga", 0.6667, 0.6667, 0.1547], ["Ga", 0.8333, 1.0, 0.1547], ["Ga", 0.6667, 0.1667, 0.1547], ["Ga", 0.8333, 0.5, 0.1547], ["Ga", 0.0, 0.8333, 0.1547], ["Ga", 1.0, 0.3333, 0.1547], ["N", 0.0, 0.5, 0.1675], ["N", 0.1667, 0.8333, 0.1675], ["N", 0.0, 0.0, 0.1675], ["N", 0.1667, 0.3333, 0.1675], ["N", 0.3333, 0.6667, 0.1675], ["N", 0.3333, 0.1667, 0.1675], ["N", 0.5, 0.5, 0.1675], ["N", 0.6667, 0.8333, 0.1675], ["N", 0.5, 0.0, 0.1675], ["N", 0.6667, 0.3333, 0.1675], ["N", 0.8333, 0.6667, 0.1675], ["N", 0.8333, 0.1667, 0.1675], ["Ga", 0.0, 0.5, 0.2063], ["Ga", 0.1667, 0.8333, 0.2063], ["Ga", 0.0, 0.0, 0.2063], ["Ga", 0.1667, 0.3333, 0.2063], ["Ga", 0.3333, 0.6667, 0.2063], ["Ga", 0.3333, 0.1667, 0.2063], ["Ga", 0.5, 0.5, 0.2063], ["Ga", 0.6667, 0.8333, 0.2063], ["Ga", 0.5, 0.0, 0.2063], ["Ga", 0.6667, 0.3333, 0.2063], ["Ga", 0.8333, 0.6667, 0.2063], ["Ga", 0.8333, 0.1667, 0.2063], ["N", 0.1667, 0.6667, 0.219], ["N", 0.3333, 1.0, 0.219], ["N", 0.1667, 0.1667, 0.219], ["N", 0.3333, 0.5, 0.219], ["N", 0.5, 0.8333, 0.219], ["N", 0.5, 0.3333, 0.219], ["N", 0.6667, 0.6667, 0.219], ["N", 0.8333, 1.0, 0.219], ["N", 0.6667, 0.1667, 0.219], ["N", 0.8333, 0.5, 0.219], ["N", 0.0, 0.8333, 0.219], ["N", 1.0, 0.3333, 0.219], ["H", 0.3333, 1.0, 0.2393], ["H", 0.1667, 0.1667, 0.2393], ["H", 0.3333, 0.5, 0.2393], ["H", 0.5, 0.8333, 0.2393], ["H", 0.6667, 0.6667, 0.2393], ["H", 0.6667, 0.1667, 0.2393], ["H", 0.8333, 0.5, 0.2393], ["H", 0.0, 0.8333, 0.2393], ["H", 1.0, 0.3333, 0.2393], ["O", 0.19, 0.3383, 0.5947], ["Si", 0.2109, 0.4048, 0.8974], ["O", 0.3523, 0.8504, 0.6346], ["Ca", 0.1466, 0.1097, 0.6661], ["O", 0.0528, 0.6118, 0.8621], ["O", 0.8299, 0.6412, 0.5932], ["O", 0.0057, 0.9854, 0.7015], ["O", 0.5204, 0.0116, 0.7537], ["Si", 0.1347, 0.6359, 0.8897], ["O", 0.1651, 0.7606, 0.72], ["O", 0.3537, 0.0175, 0.9227], ["O", 0.6417, 0.5633, 0.6835], ["Ca", 0.5881, 0.3092, 0.8284], ["O", 0.3, 0.7542, 0.8869], ["Si", 0.4946, 0.7638, 0.7979], ["Si", 0.6934, 0.6432, 0.6545], ["O", 0.9352, 0.5307, 0.6245], ["Si", 0.2762, 0.754, 0.6996], ["O", 0.1871, 0.94, 0.6519], ["O", 0.6762, 0.4939, 0.9087], ["O", 0.8276, 0.9846, 0.9203], ["O", 0.5608, 0.6652, 0.6506], ["O", 0.4764, 0.9846, 0.5919], ["O", 0.1066, 0.4728, 0.8968], ["O", 0.0706, 0.667, 0.9161], ["Ca", 0.4738, 0.511, 0.8452], ["O", 0.2108, 0.6294, 0.6776], ["Ca", 0.5509, 0.824, 0.8711], ["O", 0.336, 0.635, 0.964], ["O", 0.9833, 0.1503, 0.6484], ["O", 0.623, 0.3516, 0.7086], ["Ca", 0.287, 0.765, 0.7557], ["O", 0.6555, 0.3172, 0.9604], ["O", 0.3411, 0.1556, 0.9647], ["O", 0.7027, 0.0803, 0.8631], ["O", 0.7329, 0.2526, 0.9053], ["O", 0.1942, 0.8413, 0.5922], ["Ca", 0.7425, 0.7579, 0.817], ["Ca", 0.8337, 0.5727, 0.8654], ["O", 0.7853, 0.9155, 0.8481], ["Ca", 0.3109, 0.1675, 0.7876], ["O", 0.6921, 0.5523, 0.8325], ["O", 0.8043, 0.1105, 0.8115], ["Ca", 0.9745, 0.5175, 0.6702], ["Si", 0.6937, 0.6484, 0.904], ["Si", 0.685, 0.8637, 0.9335], ["O", 0.6996, 0.3581, 0.596], ["Si", 0.3358, 0.015, 0.9541], ["O", 0.4619, 0.4675, 0.5934], ["Ca", 0.9693, 0.7881, 0.7192], ["Si", 0.9753, 0.097, 0.7168], ["O", 0.3605, 0.9123, 0.6857], ["Ca", 0.6448, 0.1394, 0.624], ["O", 0.3234, 0.7007, 0.5917], ["Ca", 0.7405, 0.0379, 0.77], ["O", 0.6704, 0.8965, 0.9646], ["O", 0.2704, 0.432, 0.8676], ["Si", 0.3408, 0.9611, 0.6559], ["Ca", 0.5044, 0.3252, 0.665], ["O", 0.3886, 0.7295, 0.7169], ["O", 0.0083, 0.9861, 0.9632], ["Ca", 0.9441, 0.9791, 0.8828], ["O", 0.1331, 0.2415, 0.9042], ["Ca", 0.021, 0.817, 0.6203], ["Si", 0.8537, 0.1467, 0.6657], ["Ca", 0.666, 0.1116, 0.9401], ["O", 0.9889, 0.9666, 0.5954], ["Ca", 0.0068, 0.1618, 0.9422], ["O", 0.3278, 0.3313, 0.6383], ["O", 0.3299, 0.2172, 0.6945], ["Si", 0.3269, 0.4902, 0.9535], ["Ca", 0.8161, 0.952, 0.6217], ["O", 0.3729, 0.6521, 0.7788], ["Ca", 0.3393, 0.7842, 0.9317], ["O", 0.8634, 0.2206, 0.9636], ["O", 0.6462, 0.8188, 0.5932], ["O", 0.8401, 0.7775, 0.6482], ["O", 0.3849, 0.4562, 0.7189], ["Si", 0.4547, 0.0141, 0.7827], ["Ca", 0.1986, 0.207, 0.854], ["O", 0.9753, 0.1779, 0.8528], ["O", 0.3278, 0.4916, 0.9212], ["Si", 0.7126, 0.5197, 0.709], ["O", 0.5097, 0.7129, 0.8273], ["Ca", 0.4722, 0.6542, 0.6131], ["O", 0.8576, 0.7482, 0.8955], ["O", 0.8874, 0.6319, 0.9643], ["O", 0.335, 0.2228, 0.7456], ["O", 0.6407, 0.8033, 0.7819], ["O", 0.4587, 0.4746, 0.9636], ["Si", 0.8175, 0.0742, 0.8414], ["Ca", 0.0058, 0.3236, 0.6203], ["Si", 0.6867, 0.2149, 0.8746], ["O", 0.8315, 0.1656, 0.5963], ["O", 0.328, 0.1909, 0.5938], ["O", 0.2865, 0.946, 0.7792], ["O", 0.56, 0.8719, 0.9179], ["Ca", 0.845, 0.4595, 0.9338], ["O", 0.5888, 0.6487, 0.8819], ["Ca", 0.4626, 0.1391, 0.7218], ["O", 0.905, 0.0469, 0.7453], ["Si", 0.3261, 0.3245, 0.6064], ["Si", 0.3359, 0.8467, 0.6027], ["O", 0.5266, 0.1734, 0.8682], ["Si", 0.7893, 0.5067, 0.6123], ["Ca", 0.5006, 0.3321, 0.9347], ["O", 0.4682, 0.1173, 0.6511], ["O", 0.6864, 0.5081, 0.6365], ["O", 0.7899, 0.3481, 0.8555], ["O", 0.7117, 0.0256, 0.6524], ["Ca", 0.394, 0.5817, 0.6839], ["O", 0.5176, 0.1686, 0.7942], ["O", 0.6745, 0.7113, 0.9324], ["Ca", 0.016, 0.3979, 0.8512], ["O", 0.1985, 0.867, 0.9633], ["O", 0.1298, 0.2433, 0.718], ["Ca", 0.5242, 0.6393, 0.7452], ["O", 0.4839, 0.9071, 0.8015], ["Si", 0.2959, 0.2872, 0.7203], ["Ca", 0.9932, 0.811, 0.9368], ["O", 0.8648, 0.2953, 0.6571], ["O", 0.1442, 0.0056, 0.8693], ["O", 0.4653, 0.9946, 0.9654], ["O", 0.873, 0.5816, 0.6991], ["O", 0.8777, 0.1364, 0.6974], ["O", 0.7174, 0.6172, 0.7336], ["O", 0.1836, 0.3578, 0.9648], ["Ca", 0.3174, 0.9814, 0.8782], ["O", 0.3731, 0.2956, 0.825]]}, "definitions": "The barrier for holes is the channel's valence edge less the insulator's, and that for electrons is the insulator's conduction edge less the channel's. By our own rule, the glass's valence edge passes over one filled level for every 20 anions, which in oxides usually puts it 0.2 to 0.7 eV under the highest, and with nitrogen can put it further. Its conduction edge passes over up to as many empty levels that are spread over fewer than ten atoms.", "run_times": ["r²SCAN and HSE06 on the channel's crystal (4 atoms): 11 s on 16 vCPUs (Intel Xeon).", "melt, quench and vibrations of the glass with PET-MAD, 6 runs (113 atoms): 1,828 to 2,548 s each on 4 vCPUs (AMD EPYC).", "r²SCAN relaxation of the glass in the DFT code, 6 runs (113 atoms): 233 to 663 s each on 16 vCPUs (AMD EPYC, Intel Xeon).", "levels of the glass in the DFT code, once with HSE06 and twice with dielectric-dependent PBE0, 6 runs (113 atoms): 206 to 513 s each on 16 vCPUs (AMD EPYC, Intel Xeon).", "melt and quench of the insulator on the channel with PET-MAD, 10 runs (297 atoms): 826 to 1,990 s each on 16 vCPUs (AMD EPYC, Intel Xeon).", "r²SCAN relaxation of the stack in the DFT code, 10 runs (387 atoms): 422 to 897 s each on 16 vCPUs (Intel Xeon)."]}